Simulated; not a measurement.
{"formula": "HfGe2O6", "space_group": "C2/c", "property": "point defect", "of": {"defect": "interstitial H"}, "method": {"name": "DD-RSH-CAM supercell at one k-point, with the atoms held where r²SCAN left them after a search in PBEsol, and corrected for its size", "program": "VASP 6.6.1, with our DFT code for the band gap and the permittivities, and pydefect 0.10.1 for the correction", "known_error": "This sort of defect wasn't checked systematically, but donors' levels deeper than 0.1 eV were 0.4 eV from measured ones on average, and anion vacancies' 0.2 eV."}, "notes": ["Charges from +1 to −1 were calculated, in a supercell of 72 atoms whose images lie 10.2 Å apart. There, at one mean-value k-point, away from Γ, VASP relaxed eleven defect structures with PBEsol, and then, with r²SCAN, the best at each charge that the defect held. A relaxation stops, often at its first step in the second functional, once it is predicted to gain under 4 meV more in the first or 8 meV in the second, and that gain is counted. One that runs out of steps may have up to 50 meV left. The size correction (after Kumagai and Oba) uses a static permittivity of 7.5 to 9.1 by axis.", "Only its likeliest places were calculated, so a lower one may have been missed. Only the nearest neighbours are listed, so longer bonds may be left out.", "The remaining notes are on the crystal's structure and ground state.", "The gap in r²SCAN is typically 20 to 30% too narrow, by our tests."], "caution": "Some of these results are doubtful; see the notes after them.", "structure": {"cell": {"a": 10.187, "b": 9.296, "c": 5.649, "beta": 109.46}, "sites": [["Hf", "4e", 0, 0.107, 0.25], ["Ge", "8f", 0.2012, 0.417, 0.2505], ["O", "8f", 0.1147, 0.0627, 0.6298], ["O", "8f", 0.134, 0.4913, 0.953], ["O", "8f", 0.1456, 0.2405, 0.2303]], "relaxed_in": "r²SCAN", "starting_structure": "a calculated one from the Alexandria database"}, "values": {"host_band_gap_eV": 8.13, "stable_charges": [1, -1], "transition_levels": [{"charges": "+1/-1", "above_valence_band_eV": 6.18, "below_conduction_band_eV": 1.96}]}, "ground_state": {"method": "r²SCAN", "program": "our DFT code", "energy_above_hull_meV_per_atom": 63, "magnetic_order": "none"}, "notes_on_the_results": {"notes": ["VASP then ran DD-RSH-CAM on five of the defect's structures and on the perfect cell, with the atoms held. Those are the states that were stable in r²SCAN or might become so, and the hybrid hasn't tested any other charge. The valence-band top is the perfect cell's highest level, moved by r²SCAN's step from its k-point to the true top, and the gap of 8.1 eV is DD-RSH-CAM's by our DFT code. These values leave out spin–orbit coupling, which hardly changes the ground state's gap. DD-RSH-CAM's share of exact exchange falls from 100% at short range to 31% at long range, which is the inverse of the crystal's electronic permittivity, and is half way between at 0.4 Å. Where a band edge is made of d levels whose shell isn't full, DD-RSH-CAM's gap can be far too wide: by 1 to 3 eV in the monoxides from MnO to NiO (Liu et al., 2020, J. Phys.: Condens. Matter 32, 015502). In our tests it is 0.7 eV too wide in TiO₂, whose shell is empty, and in LiCoO₂, whose cobalt has no moment, it is 6.5 eV where HSE06 gives 4.2.", "As the Fermi level rises through the gap, the defect's charge goes from +1 to −1. (+1/−1) lies 6.18 eV above the valence-band top and 1.96 eV below the conduction-band bottom. It takes more than one electron at once (negative U), and there the charge 0 lies 0.40 eV higher.", "Counting from the valence-band top, the study from r²SCAN's energies, in HSE06's gap of 6.0 eV, has (+1/−1) at 4.17 eV. That puts (+1/−1) 1.79 eV below HSE06's conduction-band bottom.", "At a charge of +1, it has 1 O at 0.99 Å. At a charge of −1, it has 1 Ge at 1.55 Å.", "At a charge of 0, DD-RSH-CAM leaves a force of 1.3 eV/Å, net of any in the perfect cell, on an atom of a localised state that misses being stable by 0.40 eV, so that state might gain up to some tenths of an eV by relaxing.", "In r²SCAN the lowest state at a charge of −1 came from the proton's own structure, and lies 0.58 eV below the best from the other starting structures. From +1 to that state the H stays bonded to O, and one Ge–O bond lengthens from 1.88 to 3.20 Å."]}, "run_times": {"this_property": ["Our DFT code, r²SCAN DFPT permittivity and Born charges with their ground state (18 atoms, 36 k-points, further k-points of its own for the field's response): 19 s on 16 vCPUs (AMD EPYC).", "Our DFT code, RPA@r²SCAN dielectric matrix at one q-point with its ground state (18 atoms, 2 k-points, 1,052 empty bands, 150 eV screening cutoff): 25 s on 16 vCPUs (AMD EPYC).", "Our DFT code, DD-RSH-CAM single point (18 atoms, 24 k-points): 70 s on 16 vCPUs (AMD EPYC).", "Our DFT code, r²SCAN single point (18 atoms, 36 k-points): 16 s on 4 vCPUs (Intel Xeon Platinum 8259CL).", "Our DFT code, HSE06 single point (18 atoms, 24 k-points): 44 s on 16 vCPUs (AMD EPYC).", "Our DFT code, r²SCAN single point with band energies (18 atoms, 75 k-points, bands at 4 k-points): 16 s on 4 vCPUs (AMD EPYC).", "Our DFT code, r²SCAN DFPT Γ-point phonons, permittivity and Born charges with their ground state (18 atoms, 36 k-points, further k-points of its own for the field's response): 46 s on 16 vCPUs (AMD EPYC).", "pydefect, finite-size charge corrections, 24 runs: 2 to 4 s each on 4 vCPUs (AMD EPYC), summing to 68 s.", "Its runs, timed or not, include those on the perfect crystal, and the semilocal search for the defect's structures."]}}